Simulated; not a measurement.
{"formula": "SiC", "crystal": "3C-SiC", "space_group": "F-43m", "property": "how much a point defect lowers the lattice thermal conductivity", "of": {"defect": "Cu on Si's site", "site": "4a (0, 0, 0)", "charge": -1, "unpaired_electrons": 2, "guest's_distance_from_that_site_in_r²SCAN_Å": 0.05, "masses_amu": {"Cu": 63.5, "Si": 28.1}, "1e20_per_cm3_as_percent_of_the_atoms": 0.1}, "series": ["Defects on Si's site in 3C-SiC, at a charge of −1, as scatterers of heat", "Cu on Si's site in 3C-SiC, at each charge, as a scatterer of heat", "Cu on Si's site in different crystals, at a charge of −1, as a scatterer of heat"], "method": {"programs": "VASP 6.6.1 for the forces, phono3py 4.13 for three-phonon scattering and the Boltzmann equation, FourPhonon 1.3 for four-phonon scattering, and our own scripts for the sum over the three lowest branches, isotope scattering (by Tamura's formula), relaxations, force constants and T-matrix", "steps": ["The defect's spin and starting structure were taken from a separate search of ours in VASP, among several structures. By that search's energies in r²SCAN, set against HSE06's band edges, this is its stable charge for Fermi levels from 1.59 to 2.2 eV above the valence-band top, in a gap of 2.23 eV.", "It was relaxed in r²SCAN in supercells of 64 and 216 sites, and from r²SCAN's structure in HSE06 and in PBEsol in 64, each at that method's own lattice constants, in a uniform background charge, with its spin held. Since one k-point can distort a defect in the small supercell, r²SCAN relaxed it there with 4 symmetric ones, and the force that one alone then leaves was taken out of the other two methods' relaxations. Its distances and stretching constants are given for the large supercell in r²SCAN, and for the small one in the other two. ", "In each of those, force constants were calculated for the guest and its first neighbours, and for any far-moved or spin-bearing atoms and their neighbours, by moves of ±0.02 Å, with symmetry used for equivalent atoms. In r²SCAN's small supercell that was done for the nearest 17 atoms, out to about the second neighbours, and every method takes the outer ones' part from there. HSE06 and PBEsol take the change from the small supercell to the large one from r²SCAN. Further out, to about 8 Å, the change in the force constants comes from the defect's strain and the pure crystal's third-order constants.", "Each phonon's rate of scattering is the T-matrix's, which holds to all orders for one defect in an endless crystal (after Mingo and others, 2010). It's averaged over the defect's orientations, multiplied by the concentration, and added to the phonon's other rates. A rate that is given for a frequency is a weighted mean over the phonons within about 12% of it, each scaled to it as the fourth power (or within about 20% and as the square, for the pure crystal's). So near a sharp resonance it can be far from the rate at that very frequency. Mass and bonds interfere, so their separate parts don't add up to the whole. A resonance here is a frequency at which one scattering channel's phase shift rises through an odd multiple of π/2, where that channel scatters as strongly as it can. It may be sharp or very broad, and is counted only if the shift goes on by at least 0.1π before it falls back. The shifts are found with the crystal's spectrum smoothed over about 0.2% of its highest frequency, so a resonance that needs a sharper feature of that spectrum, such as a flat band's edge, isn't counted. In 200 tests on coarser grids of frequencies and wavevectors, 96% gave the same result within 3%. In the others the lowest resonance moved by up to 60%, or was found on only one grid.", "The pure crystal was relaxed in each method, at 0 K and with no thermal expansion. HSE06's was relaxed in r²SCAN with the hybrid's change in the forces and stress added, as found in a supercell of 64 atoms.", "Its harmonic force constants come from moving each atom by ±0.02 Å, in r²SCAN in a supercell of 216 atoms. HSE06's and PBEsol's are those, plus the method's own difference from r²SCAN in 64 atoms. Each supercell has one k-point, away from Γ, and a cutoff of 420 eV. The dipoles' long-range part has VASP's Born charges in PBEsol, and the electronic permittivity in r²SCAN from our DFT code. It's multiplied by 1.02 in HSE06 and 0.92 in PBEsol, as fitted to their distant force constants.", "Its third- and fourth-order constants were fitted to the forces in small, randomly shaken supercells, in r²SCAN and in PBEsol. HSE06 has no fit of its own. It takes r²SCAN's, with the third order multiplied by 1.02, the ratio of the two methods' cubic forces in one shaken supercell.", "The conductivity is the lattice's alone, with three-phonon, four-phonon and natural isotope scattering, and is a mean over directions unless one is named. Relaxation times were summed over a mesh of 29,791 wavevectors, except in the three lowest branches, which our own script summed over 6,000 distinct ones that crowd towards Γ. There the three- and four-phonon rates are interpolated, with the three-phonon ones near Γ calculated on meshes two and four times as fine. For longer waves than were calculated, both are taken to fall as the square of the frequency. What the full solution of the Boltzmann equation adds to the relaxation times' result was taken from a mesh of 9,261 wavevectors, and the tunnelling between branches was added."], "known_error": "This method missed our pass mark against measurements at 300 K. For 11 impurities that give few free carriers, r²SCAN's added thermal resistivity is typically off by a factor of 1.6, either way, where the mark was 1.5. The worst three are off by 2.5 to 3, and the conductivity itself typically by 22%. Of 21 pairs of their samples that differ clearly, 15 are in the right order. A twelfth impurity gave no result. It's much worse for dopants that give free carriers. For five in Si, 3C-SiC and GaN, the measured added resistivity is typically four times r²SCAN's, and can be far more, probably because the carriers' own scattering is left out. So these values aren't those of a crystal with that many free carriers. The change in the force constants is cut off beyond the nearest atoms, in every method alike. Against r²SCAN's own forces for a frozen sound wave, on ten dopants, that put the bonds' part of the scattering off by about 10% in the middle of the acoustic band, and by a typical factor of 1.5 (2.7 at worst) at the lowest frequencies tested, either way. Against published calculations of 12 defects, r²SCAN's added resistivity is within 40% for nine. For three shallow dopants it's about two to four times smaller than theirs, which we haven't explained."}, "results": {"r²SCAN": {"mean_conductivity_at_300_K_without_free_carriers_W_per_m_K": {"pure": 477, "1e17 per cm³": 469, "1e18 per cm³": 428, "1e19 per cm³": 296, "1e20 per cm³": 116, "1e21 per cm³": 26.0}, "defects_per_cm3_that_lower_it_by": {"a tenth": 9.5e+17, "half": 2e+19}, "with_1e20_defects_per_cm3": {"fall_at_300_K_percent": 76, "added_thermal_resistivity_at_300_K_m_K_per_kW": 6.5, "conductivity_at_300_K_with_part_of_the_scattering_W_per_m_K": {"the change of mass alone": 269, "the change of the bonds alone": 123}, "other_conductivities_W_per_m_K": {"at 200 K": {"pure": 921, "with_defects": 137}, "at 400 K": {"pure": 317, "with_defects": 101}, "at 600 K": {"pure": 190, "with_defects": 80.4}, "with boundaries that limit free paths to 20 nm, at 300 K": {"pure": 37.9, "with_defects": 27.6}, "with boundaries that limit free paths to 100 nm, at 300 K": {"pure": 115, "with_defects": 54.0}, "with boundaries that limit free paths to 1000 nm, at 300 K": {"pure": 282, "with_defects": 75.8}}, "below_which_half_of_the_heat_is_carried_by_relaxation_times_at_300_K": {"frequency_THz": {"pure": 5.7}, "free_path_nm": {"pure": 470}}, "mean_scattering_rates_of_phonons_at_300_K_per_ns": {"2 THz": {"by_the_defects": 13, "by_their_mass_alone": 0.12, "by_their_bonds_alone": 10, "in_the_pure_crystal": 1.9}, "3 THz": {"by_the_defects": 410, "by_their_mass_alone": 0.72, "by_their_bonds_alone": 140, "in_the_pure_crystal": 9.2}, "4 THz": {"by_the_defects": 320, "by_their_mass_alone": 3.1, "by_their_bonds_alone": 680, "in_the_pure_crystal": 8.1}, "6 THz": {"by_the_defects": 250, "by_their_mass_alone": 47, "by_their_bonds_alone": 170, "in_the_pure_crystal": 25}, "8 THz": {"by_the_defects": 140, "by_their_mass_alone": 120, "by_their_bonds_alone": 170, "in_the_pure_crystal": 28}, "12 THz": {"by_the_defects": 110, "by_their_mass_alone": 46, "by_their_bonds_alone": 100, "in_the_pure_crystal": 100}}}, "the_guest's_neighbours": [{"to": "1 C", "distance_Å": 1.98, "stretching_constant_eV_per_Å2": 6.9}, {"to": "3 C", "distance_Å": 2.02, "stretching_constant_eV_per_Å2": 4.2}], "Si's_neighbours_in_the_pure_crystal": [{"to": "4 C", "distance_Å": 1.89, "stretching_constant_eV_per_Å2": 10.0}], "principal_stiffnesses_against_moving_that_atom_alone_eV_per_Å2": {"Cu": [8.7, 8.7, 12.7], "Si in the pure crystal": [26.3, 26.3, 26.3]}}, "HSE06": {"no_result": "By the symmetry of its structure in HSE06, some of the guest's principal stiffnesses should be equal, but they came out 46% apart. So the force constants that HSE06 takes from r²SCAN don't fit that structure, and no values are given."}, "PBEsol": {"no_result": "By the symmetry of its structure in PBEsol, some of the guest's principal stiffnesses should be equal, but they came out 30% apart. So the force constants that PBEsol takes from r²SCAN don't fit that structure, and no values are given."}}, "structure": {"host": {"cell_in_Å": {"r²SCAN": {"a": 4.354}, "HSE06": {"a": 4.344}, "PBEsol": {"a": 4.358}}, "sites_in_r²SCAN": [["Si", "4a", 0.0, 0.0, 0.0], ["C", "4c", 0.25, 0.25, 0.25]], "starting_structure": "a measured one from the Crystallography Open Database"}, "the_guest's_place_in_r²SCAN_as_fractions_of_the_cell": [0.993, 0.993, 0.007], "nearby_atoms_in_r²SCAN_in_Å_from_the_guest_with_x_along_a_and_y_in_the_plane_of_a_and_b": [["Cu", 0.0, 0.0, 0.0], ["C", -1.14, -1.14, 1.14], ["C", 1.2, 1.2, 1.11], ["C", -1.11, 1.2, -1.2], ["C", 1.2, -1.11, -1.2], ["Si", -2.15, -2.15, 0.0], ["Si", 0.0, -2.15, 2.15], ["Si", -2.15, 0.0, 2.15], ["Si", -2.14, 0.03, -2.2], ["Si", 2.2, 0.03, 2.14], ["Si", 2.2, -2.14, -0.03], ["Si", 0.03, -2.14, -2.2], ["Si", -2.14, 2.2, -0.03], ["Si", 0.03, 2.2, 2.14], ["Si", 2.21, 2.21, -0.04], ["Si", 0.04, 2.21, -2.21], ["Si", 2.21, 0.04, -2.21]]}, "notes": {"on all the methods": ["These values are for this defect alone, spread at random, with no clusters or precipitates. The higher concentrations may be far more than the crystal can dissolve.", "A charged defect comes with free carriers or with other defects that balance its charge, and their own scattering is left out, as is any heat that carriers conduct. For a shallow dopant, the free carriers can scatter more than the dopant does.", "The charge's pull on the ions is included only within the supercell. In 16 tests in r²SCAN, carrying it on to 11 Å by Coulomb's law typically raised the added resistivity by about 10% (from −4 to +21%), so it's probably a little low here, unless other charges screen that pull. The rates at the lowest frequencies typically rose by half, and at most nearly threefold, while some others fell. In 56 more tests it moved the lowest resonance by over 10% in about a tenth, and at most by a factor of two.", "Scattering by the defect's spin, or by its hopping between equivalent distortions, is left out.", "Spin–orbit coupling is left out.", "In r²SCAN, the added resistivity at 1e20 per cm³ changes by 8.7% without the finest mesh of wavevectors, by relaxation times, and by 2.2% if the second neighbours' own force constants come from the strain alone.", "The pure crystal's own force constants and scattering rates were calculated once beforehand, in 93 core-hours, which the runs below leave out.", "VASP prints its BRMIX warning once in a charged cell's first, rough run, since that starts from neutral atoms' density. That one is harmless."], "on r²SCAN": ["Its highest filled level lies only 0.38 eV below the lowest empty one of that spin. The force constants are sensitive to that gap, and phonons may also scatter by exciting the electrons, which is left out."]}, "run_times": ["r²SCAN relaxation in VASP, 3 runs (64 to 216 atoms): 1,178 to 4,712 s each on 32 vCPUs (AMD EPYC, Intel Xeon).", "r²SCAN relaxation in VASP (64 atoms): 256 s on 16 vCPUs (AMD EPYC).", "r²SCAN force constants in VASP (64 atoms): 2,043 s on 16 vCPUs (AMD EPYC).", "the change in the force constants, and the supercell's stability, 4 runs: 1 to 2 s each on 4 vCPUs (AMD EPYC, Intel Xeon).", "r²SCAN force constants in VASP, 3 runs (216 atoms): 2,975 to 3,396 s each on 32 vCPUs (AMD EPYC).", "the T-matrix, and the Boltzmann equation in phono3py, 3 runs: 259 to 488 s each on 16 vCPUs (AMD EPYC, Intel Xeon).", "the scattering's phase shifts, for any resonances, 3 runs: 78 to 84 s each on 16 vCPUs (AMD EPYC, Intel Xeon).", "HSE06 relaxation in VASP (64 atoms): 487 s on 16 vCPUs (AMD EPYC).", "HSE06 single point, with the orbitals' phases, in VASP (64 atoms): 279 s on 16 vCPUs (Intel Xeon).", "HSE06 force constants in VASP (64 atoms): 3,368 s on 16 vCPUs (AMD EPYC).", "PBEsol relaxation in VASP (64 atoms): 104 s on 16 vCPUs (Intel Xeon).", "PBEsol force constants in VASP (64 atoms): 861 s on 16 vCPUs (AMD EPYC)."]}